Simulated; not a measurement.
{"formula": "Si(CN2)2", "space_group": "Pn-3m", "property": "quasiparticle band gap", "method": {"name": "G₀W₀ from r²SCAN, without phonons or spin–orbit coupling", "program": "dft", "known_error": "In our tests on 44 semiconductors without heavy atoms, none an oxide, G₀W₀ from r²SCAN missed the measured band gap by 0.15 eV on average, and was more often too wide."}, "notes": ["Those differ slightly, which adds to the error of any difference between the runs, and can by itself fail a check.", "Excitons absorb light below this gap: by some tens of meV in a covalent semiconductor, by up to several tenths of an eV in an oxide, and by 1 to 4 eV where molecular ions or separate groups, such as NO₂⁻ or VO₄³⁻, hold them.", "The DFT code gives the quasiparticle levels, and our own scripts extrapolate them in plane waves and k-points and interpolate them onto a denser mesh of k-points.", "Coordinates of k are in the reciprocal axes of the conventional cell."], "caution": "Some of these results are doubtful; see the notes after them.", "structure": {"origin_choice": 2, "cell": {"a": 6.641}, "sites": [["Si", "2a", 0.25, 0.25, 0.25], ["C", "4b", 0, 0, 0], ["N", "8e", 0.1043, 0.1043, 0.1043]], "relaxed_in": "r²SCAN", "starting_structure": "a calculated one from the Materials Project"}, "values": {"band_gap_eV": 6.99, "gap_type": "direct, or nearly so", "valence_top_at": "Γ", "conduction_bottom_at": "Γ", "least_direct_gap_eV": 6.99, "numerical_error_eV": 0.09, "quasiparticle_weight_at_valence_top": 0.79, "quasiparticle_weight_at_conduction_bottom": 0.88, "gap_between_the_same_states_in_r²SCAN_eV": 4.96, "gap_between_the_same_states_with_bare_exchange_eV": 11.1}, "ground_state": {"method": "r²SCAN", "program": "dft", "energy_above_hull_meV_per_atom": 222, "band_gap_eV": 4.82, "magnetic_order": "none"}, "notes_on_the_results": {"notes": ["Other k-points, in another valley or along a flat band, lie so near an edge in energy that whether the gap is direct is too close to tell. Taken at face value, the valence band is 0.02 eV lower at R than at Γ.", "In r²SCAN the conduction-band bottom lies elsewhere, at a point near k = (0.27, 0.27, 0.27). G₀W₀ puts the band there 0.60 eV above its own bottom.", "On 32 k-points, with the screening and the empty bands cut off at 100 eV, G₀W₀'s gap is an unconverged 6.35 eV. Extrapolating the mesh, from 16 and 32 points, changes that by −0.01 eV. Extrapolating the basis, by runs with harder PAW files and cutoffs of up to 260 eV on a coarser mesh, and by a remainder that is fitted to higher cutoffs in small cells, changes it by +0.66 eV. The numerical error is about ±0.09 eV, mostly from the basis."]}, "run_times": {"this_property": ["G₀W₀@r²SCAN quasiparticle energies with their ground state, 3 runs (14 atoms, 697 bands, 100 eV screening cutoff): from 9 s (2 k-points) to 33 s (32 k-points) on 4 vCPUs, summing to 65 s.", "G₀W₀@r²SCAN quasiparticle energies with their ground state, 2 runs (14 atoms, 2 k-points): 63 s (748 bands, 105 eV screening cutoff) and 3.5 min (1,442 bands, 165 eV screening cutoff) on 4 vCPUs (Intel Xeon).", "G₀W₀@r²SCAN quasiparticle energies with their ground state (14 atoms, 2 k-points, 2,821 bands, 260 eV screening cutoff): 4.6 min on 16 vCPUs (AMD EPYC).", "Together these used 96 vCPU-minutes."]}}